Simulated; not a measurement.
{"material": "amorphous Sb₅₅Ga₁₁Se₁₈Te₁₆", "nominal_atomic_percent": {"Ga": 11.0, "Sb": 55.0, "Se": 18.0, "Te": 16.0}, "how_its_cells_were_made": "A learned potential (a NEP) cooled 6 melts of about 100 atoms (starting temperature 1200 K) at 0.7 to 2.1 K/ps, under 0.3 GPa, and another, PET-MAD, annealed them. VASP, in r²SCAN+rVV10 without spin, then relaxed each glass's atoms and volume at 0 K. The melts were cooled under a load, which was chosen to bring six trial glasses near their measured densities. So fast a quench leaves more disorder than a real glass has, and the composition may really crystallise or unmix.", "cells": 6, "density": {"method": "The volume that VASP's r²SCAN+rVV10 gave after the learned potential's quench.", "known_error": "It was about 4% under the measured density in 32 chalcogenide glasses and films.", "g_per_cm3": 5.77}, "thermal_conductivity": {"method": "Calculated by the harmonic theory of Allen and Feldman, in r²SCAN+rVV10 without spin, by our plane-wave PAW DFT code. That relaxed each cell's atoms again at its volume, to 0.003 eV/Å, and found its force constants by perturbation theory, at 420 eV and Γ. They were interpolated to 4×4×4 wavevectors, with the long-ranged forces of the Born charges. Those forces are left out in cells 2, 3, 4, 5 and 6, where the filled and empty levels at that k-point, which may be a defect's, lie within 0.5 eV, and the levels there are smeared by 0.05 eV. A mode's diffusivity sums its couplings to the others by the heat flux, and we gave that sum's delta function a Gaussian's standard deviation of 0.32 to 0.33 meV, which is four spacings of the lower half of the modes. The modes have Bose–Einstein statistics, and the structure is frozen at every temperature. Anharmonicity, the long free paths of sound waves, any electrons' heat and a film's interfaces are left out.", "known_error": "It usually reads low, and it failed its check on changes. For about 35 chalcogenide glasses and films at room temperature, it gave a median of about 0.75 of the measured value, and 0.6 to 1.15 for eight in ten. Most bulk selenides read about 0.7, as did Ge₂Sb₂Te₅, the best-measured film, while one laboratory's films and two Te-rich glasses mostly read high. It followed the changes among bulk Ge–Ga–Se glasses, but among like tellurides it did worse than assuming none. Other temperatures are unchecked, and many such glasses soften or crystallise below 600 K.", "numerical_tests": "In tests on about ten chalcogenide cells, another k-point moved the value at 300 K by up to 4%, and the recommended 500 eV by about 1% at most. Leaving out the Born charges' forces lowered it by 2 to 6%. VASP's force constants, with our own sum, gave 7% more in one cell. Twice the atoms moved GeSe₂'s by −1 ± 3%.", "cautions": ["Some of these results are doubtful; see the notes after them."], "at_300_k_w_per_m_k": 0.153, "its_standard_error_over_the_cells": 0.002, "by_cell_at_300_k_w_per_m_k": {"1": 0.15, "2": 0.154, "3": 0.159, "4": 0.151, "5": 0.157, "6": 0.144}, "thermal_diffusivity_at_300_k_mm2_per_s": 0.119, "by_temperature_w_per_m_k": {"100 K": 0.142, "150 K": 0.148, "200 K": 0.151, "250 K": 0.152, "300 K": 0.153, "400 K": 0.153, "500 K": 0.153, "600 K": 0.154}, "notes_on_the_results": {"cautions": ["In cell 3, some interpolated modes away from Γ are imaginary, and are left out.", "In cell 3, halving or doubling the Gaussian changes the value at 300 K by 11%.", "In cell 3, halving or doubling the Gaussian changes the value at 100 K by 12%."]}}, "minimum_thermal_conductivity": {"method": "Cahill and Pohl's formula, for comparison, with the speeds of sound from Voigt's averages of VASP's r²SCAN+rVV10 elastic constants. For those a learned potential proposed how the ions follow a strain.", "known_error": "It reads high. For about 35 chalcogenides, the value at 300 K was a median 1.3 times the measured one, and 1.1 to 2.1 for eight in ten. Such cells' Young's moduli average about 14% under the measured ones, so the speeds are probably a little low.", "longitudinal_and_transverse_speeds_km_per_s": [2.54, 1.4], "at_300_k_w_per_m_k": 0.29, "at_high_temperature_w_per_m_k": 0.3}, "thermodynamics": {"method": "Our harmonic sums over the same r²SCAN+rVV10 modes of our DFT code, at constant volume.", "known_error": "They weren't checked against measurements. They leave out anharmonicity, expansion, the glass transition and the configurational entropy.", "heat_capacity_j_per_g_k": {"100 K": 0.18, "150 K": 0.204, "200 K": 0.214, "250 K": 0.219, "300 K": 0.221, "400 K": 0.224, "500 K": 0.226, "600 K": 0.226}, "vibrational_entropy_at_300_k_j_per_k_and_mole_of_atoms": 46.0, "zero_point_energy_mev_per_atom": 20.6}, "vibrations": {"method": "Our sums over the same harmonic r²SCAN+rVV10 modes and Allen–Feldman diffusivities of our DFT code, with the cells pooled. A participation ratio is 1 where all atoms share a mode's energy equally.", "known_error": "They weren't checked against measurements. In four cells of various glasses, VASP's wavenumbers agreed within about 5 cm⁻¹ (root mean square). So small a cell describes the lowest band poorly, and overstates a localised mode's participation ratio.", "columns": ["per cent of the modes", "their mean diffusivity in mm²/s", "per cent of the conductivity at 300 K", "their mean participation ratio at Γ", "per cent of the infrared intensity at Γ, by the Born charges of cell 1"], "by_wavenumber_per_cm": {"0 to 20": [2.2, 0.598, 11.4, 0.31, 0.5], "20 to 40": [10.2, 0.293, 25.6, 0.47, 2.6], "40 to 60": [14.7, 0.208, 26.3, 0.49, 5.0], "60 to 80": [13.8, 0.15, 17.8, 0.47, 6.6], "80 to 100": [9.0, 0.094, 7.2, 0.36, 6.3], "100 to 120": [5.3, 0.043, 1.9, 0.17, 7.6], "120 to 140": [7.9, 0.039, 2.6, 0.2, 10.8], "140 to 160": [14.3, 0.036, 4.2, 0.24, 14.3], "160 to 180": [9.6, 0.025, 2.0, 0.17, 13.6], "180 to 200": [4.0, 0.015, 0.5, 0.09, 9.8], "200 to 220": [3.2, 0.009, 0.2, 0.07, 8.4], "220 to 240": [2.7, 0.007, 0.2, 0.06, 7.5], "240 to 260": [1.5, 0.003, 0.0, 0.06, 4.9], "260 to 280": [1.4, 0.003, 0.0, 0.04, 2.1], "280 to 300": [0.1, 0.0, 0.0, 0.03, 0.0]}}, "notes_on_the_results": {"remarks": ["1 of the 6 melts showed Bragg peaks at first, and ended amorphous only when cooled again, faster."]}, "run_times": ["r²SCAN+rVV10 relaxation, perturbation theory with a field and Allen–Feldman sums in our DFT code (100 atoms): 4,476 s on 16 vCPUs (AMD EPYC).", "r²SCAN+rVV10 relaxation, perturbation theory and Allen–Feldman sums in our DFT code, 5 runs (100 atoms): 3,594 to 4,213 s each on 16 vCPUs (AMD EPYC)."]}